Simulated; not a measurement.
{"formula": "InBr", "space_group": "Cmcm", "property": "the electronic and static permittivities, Born charges and optical vibrations at Γ", "method": {"name": "a repeat of the dielectric response, starting from the crystal as relaxed in r²SCAN+rVV10", "program": "VASP 6.6.1", "run_in": "r²SCAN+rVV10", "the_first_calculation_was_run_in": "r²SCAN+rVV10", "as_run": ["VASP calculated the response to a field from finite fields, and the vibrations at Γ from displacements in r²SCAN+rVV10, for the crystal as our DFT code relaxed it."], "by_quantity": ["birefringence: r²SCAN+rVV10, of the electrons alone, at long wavelengths; in size", "refractive index: r²SCAN+rVV10, of the electrons alone, at long wavelengths"], "the_first_calculation_in_general": "Perturbation theory gives the electronic permittivity and, except in most magnets, the Born charges. Where it can't take the ground state's functional, another stands in. Harmonic vibrations give the ions' part. Against measurements, r²SCAN's electronic permittivity was typically 5% off (HSE06's 2%), at worst 31% high or 66% low, and the top frequency 3%. Across 120 crystals, r²SCAN's static permittivity was typically 4% off below 20, and 21% above. Our DFT code gives the electrons' response and force constants. A repeat uses VASP. Our own scripts take slopes where runs give only forces or Berry phases, impose symmetry and sum rules, find the modes, and apply Gonze and Lee's formulas.", "caveats": ["VASP's response to a field is on a fixed k-mesh, and unlike our DFT code's has no test of its own error."]}, "notes": ["VASP calculated the response to a field from finite fields, and the vibrations at Γ from displacements in r²SCAN+rVV10, for the crystal as our DFT code relaxed it.", "VASP's response to a field is on a fixed k-mesh, and unlike our DFT code's has no test of its own error. We set its finite fields up to 2.5 times as strong as those from which VASP warns of tunnelling."], "values": {"electronic_permittivity": 7.53, "static_permittivity": 45.3, "refractive_index": 2.744, "birefringence": 0.366, "lowest_optical_vibration_at_Γ_in_cm⁻¹": 22, "highest_vibration_at_Γ_without_the_longitudinal_shift_in_cm⁻¹": 103, "highest_vibration_at_Γ_with_the_longitudinal_shift_in_cm⁻¹": 140}, "structure": {"cell": {"a": 4.515, "b": 12.204, "c": 4.516}, "sites": [["In", "4c", 0, 0.1041, 0.25], ["Br", "4c", 0, 0.3482, 0.25]], "relaxed_in": "r²SCAN+rVV10", "starting_structure": "a measured one from the Crystallography Open Database"}, "notes_on_the_results": {"notes": ["Electronic permittivity ε∞, with the ions held: 6.49 along a, 7.62 along b and 8.49 along c, with a mean of 7.53. Well below the gap and above the vibrations, the mean gives a refractive index of 2.744, and the birefringence is 0.366.", "Born charges in e, as means over directions: In +2.41, Br −2.41.", "Static permittivity, with the ions free and the cell held: 32.9 along a, 29.3 along b and 73.8 along c, with a mean of 45.3. Of the 37.8 that the ions add to the mean, 21.8 comes from the vibration at 39 cm⁻¹ (kinetic energy 59% Br and 41% In), 8.81 from that at 56 cm⁻¹ (59% Br and 41% In) and 7.23 from that at 72 cm⁻¹ (59% Br and 41% In). The polar vibrations' mean frequency, weighted by what each adds and taken over inverse squares, is 45 cm⁻¹.", "Optical vibrations at Γ, without the longitudinal shift, in cm⁻¹: 22, 39*, 53, 56*, 72*, 74, 74, 78, 103. Those marked * are infrared-active. The lowest one's kinetic energy is 99% In, and the highest one's 54% Br and 46% In. With the field that a long polar wave brings, the highest frequency in any direction is 140 cm⁻¹."]}, "run_times": {"this_calculation": ["VASP, r²SCAN+rVV10 finite-field permittivity and Born charges with their ground state (4 atoms, 7×7×7 k-mesh): 55 min on 16 vCPUs (AMD EPYC).", "VASP, r²SCAN+rVV10 forces in one displaced cell for Γ phonons, 6 runs (4 atoms, 200 k-points): 45 to 89 s each on 16 vCPUs (AMD EPYC), summing to 7.4 min.", "Together these used 17 vCPU-hours."]}}